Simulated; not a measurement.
{"fragment": "CpH", "formula": "C5H6", "abbreviations": {"CpH": "cyclopentadiene, C5H6"}, "face": "Rh(100)", "about": "Part of a network of reactions for the thermal atomic layer deposition of Rh on itself. The slab was cut from the crystal at rev-vdW-DF2's lattice (a = 3.811 Å), and is 7.6 Å thick, with its lowest 60% of atoms held. In rev-vdW-DF2 its surface energy is 14% above that of the lowest face that was tried, (111). In rev-vdW-DF2's tests of this slab with Cl, CO and an adatom, a finer k-mesh than the energies' moved an energy of adsorption by up to 0.01 eV (0.6%), a wider cell (where the site was the same) by 0.007 eV (0.4%), and more held layers by 0.02 eV (1.1%), where the percentages are of those energies' mean size.", "method": "Plane-wave PAW DFT. rev-vdW-DF2 made the structures and vibrations, from starts that learned potentials proposed, and r²SCAN+rVV10, optB88-vdW and RPBE are single points on those structures. optB88-vdW is close kin to rev-vdW-DF2, so their agreement shows little, and RPBE has no dispersion, so it binds large fragments too weakly. A star marks what is adsorbed. Each fragment is alone in its cell on a clean face, where a film that grows is crowded and rough. Energies are electronic, with no zero-point energy unless they say so. The slab is Rh80, with its lowest 48 atoms held, in a cell of 1.16 nm² by 25 Å, with a dipole correction. Its k-mesh is 2×2 shifted for structures and 3×3 for energies, which are extrapolated from a Gaussian smearing of 0.2 eV. Each energy had a search for lower electronic states. rev-vdW-DF2's also tested for a magnet, and the other methods have spin only where it found one. Free molecules and solids were relaxed in rev-vdW-DF2 too, in cells and meshes of their own, and each method has one cutoff for them and the slab. Atoms count as bonded within 1.22 times the sum of their covalent radii plus 0.1 Å, and hollows of different stacking aren't told apart. Wavenumbers are with the slab held still, so by the reduced mass the stretch of a bond to one of its atoms is too low, by up to about half where that atom is much the lighter.", "search": "The learned potential PET-MAD relaxed 112 starts, which were made by docking it at random sites. It then tried 96 changes to the lowest. Another learned potential relaxed 144 more starts. DFT relaxed 4 of the proposed structures.", "known_errors": ["Against 9 binding energies of H, O and small molecules on Ru, Rh and Ir, derived from measurements, the mean absolute error was 0.33 eV (29% of the mean size) in rev-vdW-DF2, 0.49 (43%) in r²SCAN+rVV10, 0.33 (29%) in optB88-vdW and 0.29 (25%) in RPBE. In rev-vdW-DF2, all of them were too strong. RPBE's error is mostly that of NH₃ and two alkanes, which it binds too weakly or not at all. In rev-vdW-DF2, 7 differences between them of over 0.2 eV (0.61 on average) were 25% off, and 100% had the right sign. So rev-vdW-DF2 missed our pass mark (0.2 eV and 25%, with differences under 50% off and 85% right in sign). Trends between faces are barely tested. No measured case had a halogen, a precursor or a large ligand, or was on Mo or a compound.", "A random 75 early fragments were searched again, about three times as hard and from another seed. In rev-vdW-DF2 that found a state over 0.1 eV lower (3% of a mean formation energy) in 6 of them, by at most 0.8 eV. The larger ones among them had had about 50 to 65 starts on PET-MAD, where later ones have 112."], "first_starts_that_became_something_else_on_PET-MAD": {"cyclo[CCHCH2CHCH]* + H*": 8, "cyclo[CCH2CHCHCH]* + H*": 6}, "adsorption_energy_eV": {"reaction": "CpH(g) → CpH*", "rev-vdW-DF2": -2.64, "r²SCAN+rVV10": -3.05, "optB88-vdW": -2.53, "RPBE": -1.14, "range": "1.91 eV, 82% of their mean size (0.52 eV without RPBE)", "signs": "agree"}, "formation_energy_eV": {"reaction": "5 CH4(g) → CpH* + 7 H2(g)", "rev-vdW-DF2": 3.36, "r²SCAN+rVV10": 3.71, "optB88-vdW": 3.45, "RPBE": 5.36, "range": "2.00 eV, 50% of their mean size (0.35 eV without RPBE)", "signs": "agree"}, "desorption": {"about": "Whole, by detailed balance with an ideal gas, assuming that every collision sticks with no barrier, on 15 sites a nm². It may react sooner. The adsorbate's atoms vibrate harmonically on a rigid slab, with imaginary modes and those under 50 cm⁻¹ raised to that, which understates the entropy of what is loosely bound.", "°C": [200, 300, 400], "rev-vdW-DF2_zero_point_change_on_adsorbing_eV": -0.02, "free_energy_of_adsorption_at_10_Pa_eV": {"rev-vdW-DF2": [-1.32, -1.04, -0.77], "r²SCAN+rVV10": [-1.73, -1.45, -1.18], "optB88-vdW": [-1.21, -0.93, -0.65], "RPBE": [0.18, 0.46, 0.74]}, "log10_rate_constant_per_s": {"rev-vdW-DF2": [-10.1, -5.2, -1.8], "r²SCAN+rVV10": [-14.4, -8.8, -4.9], "optB88-vdW": [-8.9, -4.2, -1.0], "RPBE": [5.9, 8.0, 9.4], "range": [20.3, 16.8, 14.3], "range_without_RPBE": [5.5, 4.6, 3.9]}}, "in_rev-vdW-DF2": {"bonded": "C to 1 Rh (×4); H to 1 Rh", "bonds_to_the_slab_Å": {"C1–Rh(s)": [2.22], "C3–Rh(s)": [2.21], "C5–Rh(s)": [2.12], "H9–Rh(s)": [1.89], "C10–Rh(s)": [2.12]}, "own_bonds_Å": {"C1–C3": 1.44, "C3–C5": 1.47, "C5–C7": 1.52, "C7–H9": 1.15, "C1–C10": 1.47, "C7–C10": 1.52}, "bader_charge_e": -0.12, "bader_charges_e": {"C1": -0.09, "C3": -0.09, "C5": -0.09, "C7": -0.01, "C10": -0.09}, "work_function_eV": {"clean": 5.37, "with_it": 4.54}, "d_band_centre_of_the_bonded_atoms_when_clean_eV": -1.69, "largest_move_of_a_slab_atom_Å": 0.11, "wavenumbers_cm-1": "87 93 126 291 330 369 477 557 695 735 771 774 857 869 871 916 931 964 975 1028 1032 1169 1216 1260 1308 1337 1493 2353 2857 3008 3010 3078 3090", "poses_and_their_eV_above_it_on_the_structures_mesh": [["C to 1 Rh (×4); H to 1 Rh", 0.0], ["C to 1 Rh (×4)", 0.09], ["C to 2 Rh (×2); C to 1 Rh (×2)", 0.13]], "structure_Å": "C1 0.00 0.00 2.14; H2 1.02 0.15 2.48; C3 -1.01 1.02 2.14; H4 -0.85 2.04 2.48; C5 -2.34 0.41 2.09; H6 -3.16 0.90 2.63; C7 -2.11 -1.07 2.37; H8 -2.32 -1.28 3.44; H9 -2.86 -1.82 1.91; C10 -0.63 -1.32 2.09; H11 -0.15 -2.15 2.63; Rh(s) -0.15 0.88 0.11; Rh(s) -2.86 0.83 0.07; Rh(s) -2.90 -1.87 0.03; Rh(s) -0.20 -1.83 0.08"}, "run_times": ["a search for a fragment's poses with the learned potential PET-MAD (91 atoms): 651 s on 16 vCPUs (AMD EPYC).", "relaxations with a learned potential, and not DFT (91 atoms): 14 s on one shared H100.", "rev-vdW-DF2 relaxation of a slab, 5 runs (80 to 91 atoms): 67 to 234 s each on 16 vCPUs (AMD EPYC, Intel Xeon).", "rev-vdW-DF2 single point on a slab, with a search for lower electronic states, 3 runs (80 to 91 atoms): 36 to 805 s each on 16 vCPUs (AMD EPYC, Intel Xeon).", "r²SCAN+rVV10 single point on a slab, with a search for lower electronic states, 2 runs (80 to 91 atoms): 157 to 202 s each on 16 vCPUs (AMD EPYC).", "optB88-vdW single point on a slab, with a search for lower electronic states, 2 runs (80 to 91 atoms): 129 to 169 s each on 16 vCPUs (Intel Xeon).", "RPBE single point on a slab, with a search for lower electronic states, 2 runs (80 to 91 atoms): 68 to 153 s each on 16 vCPUs (AMD EPYC, Intel Xeon).", "rev-vdW-DF2 force constants of an adsorbate by finite differences in the DFT code, 2 runs (91 atoms): 1,037 to 1,191 s each on 16 vCPUs (Intel Xeon)."]}